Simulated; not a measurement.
{"formula": "Sr6TiO8", "space_group": "Fm-3m", "property": "spin–orbit splittings at the band edges", "method": {"name": "r²SCAN with spin–orbit coupling", "program": "dft", "known_error": "In our tests on 11 semiconductors with no atom heavier than tellurium, r²SCAN's split-off energies were typically 5% under the measured ones (in Carrier and Wei, arXiv:cond-mat/0403409), while its gaps are usually too narrow, and its spin splittings have had only one test against measurement (Sakano et al., arXiv:1205.3005)."}, "notes": ["The bands, and so the gap, were made self-consistent with spin–orbit coupling, with no atom moved.", "The crystal has an inversion, which with time reversal keeps every level twofold, so no band's spins are split.", "The remaining notes are on the crystal's structure and ground state.", "In a wide-gap oxide of Ti, V, Nb, Ta, Mo or W, the gap in r²SCAN is typically 0 to 15% below the measured edge of absorption, by our tests."], "values": {"r²SCAN_gap_without_the_coupling_eV": 3.73, "r²SCAN_gap_with_the_coupling_eV": 3.73, "valence_top_at": "X", "conduction_bottom_at": "Γ", "valence_spin_splitting_meV": 0, "valence_spin_splitting_coefficient_α_eV_Å": 0, "conduction_spin_splitting_meV": 0, "conduction_spin_splitting_coefficient_α_eV_Å": 0}, "structure": {"cell": {"a": 10.024}, "sites": [["Sr", "24d", 0, 0.25, 0.25], ["Ti", "4a", 0, 0, 0], ["O", "8c", 0.25, 0.25, 0.25], ["O", "24e", 0.203, 0, 0]], "relaxed_in": "r²SCAN", "starting_structure": "a guess, made by putting other elements into a structure that a learned potential had relaxed, and scaling its cell"}, "ground_state": {"method": "r²SCAN", "program": "dft", "energy_above_hull_meV_per_atom": 74, "magnetic_order": "none"}, "notes_on_the_results": {"notes": ["Without the coupling, neither edge is a threefold level that lies clear of the other bands, so no split-off energy is given."]}, "run_times": {"this_property": ["r²SCAN+SOC single point with band energies (15 atoms, 4×4×4 k-mesh, with a search for the band edges over many further k-points): 9 s on 16 vCPUs (AMD EPYC)."]}}